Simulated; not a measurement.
{"property": "how strain changes a hop's barrier", "host": "zinc-blende GaP", "formula": "GaP", "defect": "an interstitial Zn", "symbol": "Zn_i", "method": "Plane-wave PAW DFT, in a supercell of 256 sites with one k-point away from Γ, Gaussian smearing of 0.01 eV and no symmetry, at 0 K and without vibrations, dispersion or spin–orbit coupling. The starts are the lowest form and the highest saddle of the lowest path for long-range travel that a search with elastic bands had found in r²SCAN, without strain and with an older build. r²SCAN relaxed the atoms to 0.005 eV/Å without strain, and to 0.01 at each strain of the series. The saddle, to twice those forces, came from a minimum-mode search that tested its curvature and order once but not its ends, and was mostly followed by relaxations across that mode and our own Newton steps along it. HSE06 and PBEsol each moved the atoms again, without strain. Each method has its own lattice and elastic constants, and its cutoff's middle is 450 eV in r²SCAN, 390 eV in HSE06 and 390 eV in PBEsol. Each relaxed cell was searched for lower electronic states. A strained one starts from the unstrained structure and magnetic order, so another form may come lower under strain. Dipoles come from the stress less the perfect supercell's, averaged over the defect's own symmetry. Charged formation energies have Kumagai and Oba's correction, with r²SCAN's static permittivity and its slope in the strain. Their dipoles take the band edge's own slope, in place of the program's estimated offset. A barrier is a plain difference of energies.", "known_error": "This kind missed its check against measurements. The main methods missed five measured migration volumes, all small, by 93% of their mean size on average. Only one was in a host with a gap, germanium, where r²SCAN has the right sign but over twice the size. No saddle's anisotropy was checked. A migration volume can depend on the supercell's size, mostly in oxides and Ge. In r²SCAN a larger supercell changed 13 of 77 migration volumes by over 10% and 0.5 Å³, with a median of 19% among those. Ten of them were among the 32 in oxides, and two among the five in Ge.", "definitions": "Strain and stress are positive in tension. The conventional cell's a lies along x and its b in the plane of x and y, and tensors are listed as xx, yy, zz, yz, xz and xy. The elastic dipole is minus the formation energy's slope in the strain, with the atoms' chemical potentials fixed. The relaxation volume is that energy's slope in the pressure, where 1 Å³ is 6.24 meV/GPa. It's the crystal's change of volume at a fixed number of sites. An atom's listed neighbours are only its nearest, and may leave out bonds that are over about a tenth longer. A charged defect's values depend on where its electrons go, and have the Fermi level tied to the valence band's top unless they name the conduction band. Where a strain splits either edge, dipoles and slopes take its mean. The barrier is the saddle's energy over the lowest form's, which needn't lie beside it, and leaves out the defect's formation. The migration dipole is the saddle's less the mean over the lowest form's orientations, and a positive migration volume means that pressure raises the barrier. Under biaxial strain the crystal is a film on the named plane with a free face, and under uniaxial stress a bar along the named direction with free sides, both by linear elasticity. Slopes are for the printed orientation under each equivalent plane or direction. The series takes at each sign the one that lowers the energy most, as if the defect could turn, and does so for the form and the saddle separately, so it gives the easiest copy of this hop, which needn't be enough for long-range travel. The barrier's slopes hold only while a strain splits the lowest form's orientations by less than kT.", "notes": ["This charge needn't be the stable one at a given Fermi level."], "host_crystal": {"space_group": "F-43m", "a_b_c_Å": {"r²SCAN": [5.452, 5.452, 5.452], "HSE06": [5.465, 5.465, 5.465], "PBEsol": [5.438, 5.438, 5.438]}, "volume_per_atom_Å3": {"r²SCAN": 20.26, "HSE06": 20.4, "PBEsol": 20.1}, "bulk_modulus_GPa": {"r²SCAN": 88, "HSE06": 88, "PBEsol": 85}, "elastic_constants_in_r²SCAN_GPa": {"C11": 142, "C12": 61, "C44": 73}, "band_gap_eV": {"r²SCAN": 1.85, "HSE06": 2.27, "PBEsol": 1.46}, "gap_under_pressure_meV_per_GPa": {"r²SCAN": -19.1, "HSE06": -20.1, "PBEsol": -21.1}}, "lowest_form": {"charge": 2, "net_spin_μB": 0, "structure_in_r²SCAN": {"point_group_within_0.04_Å": "-43m", "in_words": "One Zn lies between the sites, with 4 P at 2.40 Å and 6 Ga at 2.84 to 2.85 Å.", "nearest_atoms_Å": ["Zn 0.00 0.00 0.00", "P -1.39 -1.39 1.39", "P 1.39 1.39 1.39", "P 1.39 -1.39 -1.39", "P -1.39 1.39 -1.39", "Ga 0.00 0.00 2.85", "Ga 0.00 0.00 -2.84", "Ga 0.00 -2.84 0.00", "Ga 2.84 0.00 0.00", "Ga -2.85 0.00 0.00", "Ga 0.00 2.85 0.00"]}, "Bader_charges_and_volumes_in_r²SCAN": "Zn +0.74 e and 11.9 Å³; the perfect host's Ga +0.92 e and 14.7 Å³; the perfect host's P -0.92 e and 25.8 Å³", "elastic_dipole_eV": {"r²SCAN": [9.3, 9.3, 9.3, 0.0, 0.0, 0.0], "HSE06": [9.4, 9.4, 9.4, 0.0, 0.0, 0.0], "PBEsol": [9.0, 9.0, 9.0, 0.0, 0.0, 0.0]}, "relaxation_volume_Å3": {"r²SCAN": 17.0, "HSE06": 17.1, "PBEsol": 17.0}, "relaxation_volume_with_the_Fermi_level_at_the_conduction_band_Å3": {"r²SCAN": 10.9, "HSE06": 10.7, "PBEsol": 10.2}}, "saddle": {"charge": 2, "net_spin_μB": 0, "structure_in_r²SCAN": {"point_group_within_0.04_Å": "3m", "in_words": "One Zn lies between the sites, with 3 P at 2.46 Å and 3 Ga at 2.49 Å.", "nearest_atoms_Å": ["Zn 0.00 0.00 0.00", "P -2.41 -0.34 0.34", "P 0.34 2.41 0.34", "P 0.34 -0.34 -2.41", "Ga -1.13 -1.91 -1.13", "Ga 1.91 1.13 -1.13", "Ga -1.13 1.13 1.91"]}, "Bader_charges_and_volumes_in_r²SCAN": "Zn +0.70 e and 12.1 Å³", "elastic_dipole_eV": {"r²SCAN": [9.0, 9.0, 9.0, 0.8, -0.8, 0.8], "HSE06": [9.4, 9.4, 9.4, 0.9, -0.9, 0.9], "PBEsol": [9.2, 9.2, 9.2, 0.8, -0.8, 0.8]}, "relaxation_volume_Å3": {"r²SCAN": 16.4, "HSE06": 17.2, "PBEsol": 17.3}, "relaxation_volume_with_the_Fermi_level_at_the_conduction_band_Å3": {"r²SCAN": 10.3, "HSE06": 10.7, "PBEsol": 10.5}}, "hop": {"largest_moves_between_its_ends": "Zn by (1.4, -1.4, 1.4) Å", "barrier_eV": {"r²SCAN": 0.63, "HSE06": 0.66, "PBEsol": 0.59}, "migration_dipole_eV": {"r²SCAN": [-0.3, -0.3, -0.3, 0.8, -0.8, 0.8], "HSE06": [0.0, 0.0, 0.0, 0.9, -0.9, 0.9], "PBEsol": [0.2, 0.2, 0.2, 0.8, -0.8, 0.8]}, "migration_volume_Å3": {"r²SCAN": -0.6, "HSE06": 0.0, "PBEsol": 0.3}, "slopes_of_the_barrier": {"meV_per_%_of_biaxial_strain": {"(0 0 1), (0 1 0), (1 0 0)": {"r²SCAN": 4, "HSE06": 0, "PBEsol": -2}}, "meV_per_%_of_strain_under_uniaxial_stress": {"[1 1 0], [1 0 -1], [0 1 1]": {"r²SCAN": -6, "HSE06": -9, "PBEsol": -9}, "[1 -1 0], [0 1 -1], [1 0 1]": {"r²SCAN": 10, "HSE06": 9, "PBEsol": 7}}}, "classical_rates_with_an_assumed_prefactor_of_1e13_per_s": {"at_400_°C": {"log10_of_hops_per_s": {"r²SCAN": 8.3, "HSE06": 8.0, "PBEsol": 8.6}, "factor_at_1_GPa_of_pressure": {"r²SCAN": 1.1, "HSE06": 1.0, "PBEsol": 0.97}, "range_of_the_methods_in_decades": 0.5}}}, "agreement_of_the_methods": "Each of the defect's volumes and slopes has 3 methods. Of the 7 that aren't close to zero, they differ on the sign of 1 (the migration volume), and their range is a median 7% of the largest size.", "series_in_r²SCAN": {"hydrostatic_pressure": {"volume_change_%": [-1.5, 0.0, 1.5], "pressure_GPa": [1.36, 0.0, -1.27], "lowest_form": {"mean_distance_from_Zn_to_its_4_nearest_P_Å": [2.392, 2.4, 2.408]}, "saddle": {"mean_distance_from_Zn_to_its_3_nearest_P_Å": [2.418, 2.456, 2.496]}, "barrier_eV": [0.627, 0.63, 0.637]}, "biaxial_strain_on_(0 0 1)_unless_another_is_named": {"strain_%": [-2.0, -1.0, 0.0, 1.0, 2.0], "stress_GPa": [-3.24, -1.57, 0.0, 1.46, 2.83], "volume_change_per_unit_strain": 1.15, "lowest_form": {"mean_distance_from_Zn_to_its_4_nearest_P_Å": [2.388, 2.394, 2.4, 2.406, 2.413]}, "saddle": {"mean_distance_from_Zn_to_its_3_nearest_P_Å": [2.395, 2.424, 2.456, 2.483, 2.512]}, "barrier_eV": [0.621, 0.625, 0.63, 0.632, 0.628]}, "uniaxial_stress_along_[1 1 0]_unless_another_is_named": {"strain_%": [-1.0, 0.0, 1.0], "stress_GPa": [-1.52, 0.0, 1.45], "volume_change_per_unit_strain": 0.56, "lowest_form": {"mean_distance_from_Zn_to_its_4_nearest_P_Å": [2.397, 2.4, 2.403]}, "saddle": {"direction": ["[1 -1 0]", null, "[1 1 0]"], "mean_distance_from_Zn_to_its_3_nearest_P_Å": [2.452, 2.456, 2.46]}, "barrier_eV": [0.619, 0.63, 0.624]}}, "run_times": ["r²SCAN relaxation and search for lower states of the perfect supercell, in the DFT code (256 atoms): 176 s on 32 vCPUs (AMD EPYC).", "r²SCAN relaxation and search for lower states, in the DFT code (257 atoms): 331 s on 32 vCPUs (Intel Xeon).", "r²SCAN relaxations and searches for lower states under strain of the perfect supercell, in the DFT code, 4 runs (256 atoms): 316 to 649 s each on 32 vCPUs (AMD EPYC).", "r²SCAN relaxations and searches for lower states under strain, in the DFT code (257 atoms): 1,203 s on 32 vCPUs (AMD EPYC).", "r²SCAN saddle search and search for lower states, in the DFT code (257 atoms): 712 s on 32 vCPUs (AMD EPYC).", "r²SCAN saddle searches and searches for lower states under strain, in the DFT code (257 atoms): 1,694 s on 32 vCPUs (AMD EPYC).", "HSE06 relaxation and search for lower states of the perfect supercell, in the DFT code (256 atoms): 56 s on one H200.", "HSE06 relaxation and search for lower states, in the DFT code (257 atoms): 58 s on one H100.", "HSE06 saddle search and search for lower states, in the DFT code (257 atoms): 81 s on one H100.", "PBEsol relaxation and search for lower states of the perfect supercell, in the DFT code (256 atoms): 196 s on 16 vCPUs (AMD EPYC).", "PBEsol relaxation and search for lower states, in the DFT code (257 atoms): 233 s on 16 vCPUs (AMD EPYC).", "PBEsol saddle search and search for lower states, in the DFT code (257 atoms): 431 s on 16 vCPUs (AMD EPYC 9755)."]}